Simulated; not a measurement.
{"formula": "Bi2SnO5", "space_group": "Pnma", "property": "lattice thermal conductivity", "of": {"temperature_K": 300}, "method": {"name": "harmonic phonons by finite displacements in r²SCAN", "program": "Our DFT code for the forces and phonopy 4.13 for the interpolation, with our own scripts for the force constants and sums", "known_error": "In our tests of r²SCAN, 11 of 136 crystals with a measured structure had an imaginary mode, and in 7 crystals whose lowest mode was at 20i to 73i cm⁻¹, VASP's lay within 9 cm⁻¹ of it."}, "notes": ["Wavevectors q are in the reciprocal axes of the conventional cell.", "The vibrations are calculated without spin–orbit coupling, which can shift them with such heavy atoms.", "The remaining notes are on the crystal's structure and ground state.", "The gap in r²SCAN is typically 20 to 30% too narrow, by our tests.", "With spin–orbit coupling a gap in r²SCAN is usually too narrow, so it needn't be nearer the real one than the gap without."], "caution": "The crystal's structure or ground state is in some doubt; see the notes after the results.", "structure": {"cell": {"a": 8.05, "b": 3.823, "c": 15.898}, "sites": [["Bi", "4c", 0.1333, 0.25, 0.079], ["Bi", "4c", 0.1758, 0.25, 0.7461], ["Sn", "4c", 0.0968, 0.25, 0.4261], ["O", "4c", 0.226, 0.25, 0.3159], ["O", "4c", 0.308, 0.25, 0.4972], ["O", "4c", 0.3749, 0.25, 0.1429], ["O", "4c", 0.3989, 0.25, 0.6717], ["O", "4c", 0.4351, 0.25, 0.9577]], "relaxed_in": "r²SCAN", "starting_structure": "a calculated one from the Alexandria database"}, "values": {"conductivity_W_per_m_K": null}, "ground_state": {"method": "r²SCAN", "program": "our DFT code", "energy_above_hull_meV_per_atom": 87, "magnetic_order": "none"}, "notes_on_the_results": {"notes": ["No conductivity was calculated, since the Boltzmann equation needs every phonon to be real.", "There are imaginary modes at 8 of the 8 wavevectors that were calculated. The lowest calculated mode is 181i cm⁻¹ at q = (0, 1/2, 1/2). It has 95% of its kinetic energy on O. O moves furthest. So the crystal would distort at 0 K, unless zero-point motion prevents it. Heat can make such a structure stable, which harmonic phonons can't show.", "The remaining notes are on the crystal's structure and ground state.", "The ground state's band edges weren't searched for again with spin–orbit coupling, so its gap with that may be too wide."]}, "run_times": {"this_property": ["Our DFT code, r²SCAN single point, 129 runs: from 23 s (32 atoms, 64 k-points) to 2.3 min (64 atoms, 32 k-points) on 16 vCPUs (AMD EPYC), summing to 2.8 h.", "Our DFT code, r²SCAN DFPT permittivity and Born charges with their ground state (32 atoms, 36 k-points, further k-points of its own for the field's response): 63 s on 16 vCPUs (AMD EPYC).", "phonopy, phonon spectrum and thermal properties from given force constants (32 atoms): 6 s on 4 vCPUs (AMD EPYC).", "phonopy, phonon density of states from given force constants (32 atoms): 3 s on 4 vCPUs (AMD EPYC).", "Together these used 44 vCPU-hours."]}}